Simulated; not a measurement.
{"formula": "C18H8CuF4N2O4", "space_group": "P-1", "property": "Bader charges", "method": {"name": "r²SCAN+rVV10, with Bader's analysis of the density", "program": "our DFT code", "known_error": "In our tests on over 100 crystals, our DFT code's and VASP's mean charges of an element differed by 0.01 e in the median, and by about 0.3 e at most, in perchlorates, where our DFT code's match a calculation with all the electrons."}, "notes": ["Sites are numbered by element in the order of the structure's list, and are given only where an element's atoms differ by 0.05 e or more.", "A Bader charge is not an oxidation state: in a salt it's usually smaller, and in an alloy it also counts how the atoms share the space.", "Our own script averages the atoms' charges, and gives any maximum of the density on a bond between two like atoms of a non-metal or metalloid to those atoms.", "The remaining notes are on the crystal's structure and ground state.", "Without a U, the gap in r²SCAN+rVV10 of a compound with moments on an open d shell can be several times too narrow.", "r²SCAN+rVV10 can choose the wrong magnetic order, or give one to a crystal that really has none."], "caution": "The crystal's structure or ground state is in some doubt; see the notes after the results.", "values": {"mean_charges_e": {"N": -1.31, "H": 0.11, "Cu": 1.2, "C": 0.45, "O": -1.23, "F": -0.68}, "charges_of_unlike_sites_e": {"H1": 0.12, "H2": 0.11, "H3": 0.07, "H4": 0.1, "H5": 0.13, "H6": 0.14, "H7": 0.14, "H8": 0.08, "C1": 0.55, "C2": -0.02, "C3": 0.54, "C4": 0.51, "C5": 0.51, "C6": -0.01, "C7": -0.02, "C8": 0.01, "C9": 1.82, "C10": 0.56, "C11": 0.01, "C12": -0.02, "C13": 1.78, "C14": 0.62, "C15": 0.07, "C16": 0.08, "C17": 0.58, "C18": 0.57}, "mean_basin_volumes_Å3": {"N": 12.6, "H": 5.9, "Cu": 10.9, "C": 9.1, "O": 16.3, "F": 14.8}}, "structure": {"cell": {"a": 8.202, "b": 9.501, "c": 10.8, "alpha": 75.43, "beta": 68.75, "gamma": 75.1}, "sites": [["N", "2i", 0.0729, 0.2607, 0.0313], ["N", "2i", 0.1062, 0.3279, 0.7762], ["H", "2i", 0.0363, 0.8638, 0.7846], ["H", "2i", 0.035, 0.2959, 0.6231], ["H", "2i", 0.0969, 0.242, 0.3371], ["H", "2i", 0.2039, 0.4828, 0.4483], ["H", "2i", 0.2999, 0.424, 0.204], ["H", "2i", 0.3503, 0.4981, 0.9595], ["H", "2i", 0.3619, 0.5629, 0.7587], ["H", "2i", 0.3676, 0.6181, 0.5195], ["Cu", "2i", 0.0291, 0.8114, 0.0756], ["C", "2i", 0.0471, 0.2185, 0.1633], ["C", "2i", 0.1249, 0.2761, 0.2295], ["C", "2i", 0.1093, 0.3577, 0.6478], ["C", "2i", 0.179, 0.3606, 0.9593], ["C", "2i", 0.1957, 0.4, 0.8156], ["C", "2i", 0.2363, 0.3767, 0.1564], ["C", "2i", 0.2025, 0.4611, 0.5521], ["C", "2i", 0.2649, 0.4192, 0.0186], ["C", "2i", 0.2649, 0.7848, 0.2273], ["C", "2i", 0.2534, 0.9188, 0.4057], ["C", "2i", 0.2924, 0.5052, 0.725], ["C", "2i", 0.2945, 0.5361, 0.5921], ["C", "2i", 0.3152, 0.8681, 0.8628], ["C", "2i", 0.3054, 0.0209, 0.4485], ["C", "2i", 0.3405, 0.8787, 0.2805], ["C", "2i", 0.4568, 0.9514, 0.7644], ["C", "2i", 0.4456, 0.0885, 0.361], ["C", "2i", 0.4882, 0.9416, 0.2006], ["O", "2i", 0.1376, 0.864, 0.185], ["O", "2i", 0.1661, 0.9451, 0.9213], ["O", "2i", 0.3251, 0.6521, 0.2305], ["O", "2i", 0.3513, 0.7319, 0.883], ["F", "2i", 0.1119, 0.8594, 0.4893], ["F", "2i", 0.2191, 0.0544, 0.5718], ["F", "2i", 0.4246, 0.0978, 0.9203], ["F", "2i", 0.5131, 0.8065, 0.5989]], "relaxed_in": "r²SCAN+rVV10", "starting_structure": "a measured one from the Crystallography Open Database"}, "ground_state": {"method": "r²SCAN+rVV10", "program": "our DFT code", "energy_above_hull_meV_per_atom": 303, "magnetic_order": "ferromagnetic", "kind_of_order_is_decided_in_this_method": false}, "notes_on_the_results": {"notes": ["The remaining notes are on the crystal's structure and ground state.", "Its volume ends 6% smaller than in the measured structure from which it began. The calculation leaves out thermal and zero-point expansion.", "The magnetic order is undecided, since the lowest states are too close to rank with confidence.", "The gap depends on the order: in r²SCAN+rVV10 and on the same k-points, another state, with opposed spins and no net moment, has a gap that is 0.07 eV wider."]}, "run_times": {"this_property": ["Our DFT code, r²SCAN+rVV10 single point with Bader charges (74 atoms, 96 k-points, spin-polarised): 4.3 min on 16 vCPUs (AMD EPYC)."]}}